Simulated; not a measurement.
{"formula": "ScSeS", "space_group": "P-1", "property": "Seebeck coefficient against doping and temperature", "of": {"carriers": "electrons"}, "method": {"name": "Boltzmann equation at a constant relaxation time, on HSE06's bands with spin–orbit coupling, as our own script fitted them to its levels and r²SCAN's", "program": "The DFT code and BoltzTraP2 26.3.1", "known_error": "In our only tests with gaps over 1 eV in r²SCAN, on three oxides and TiCoSb, whose gaps reach 2.2 eV, it fell short of all 14 measured coefficients, typically by a third."}, "notes": ["BoltzTraP2 interpolated the bands from 695 k-points that symmetry leaves distinct, and misses further points near the edges by about 1 meV.", "Each mass is that of one parabolic band with as many electrons and the same conductivity or Seebeck coefficient.", "While one sign of carrier conducts, the coefficient depends on how the relaxation time changes with energy, and not on its length. The second set of values has scattering in proportion to the density of states, which in doped crystals missed measurements by more, nearly always falling short, and sometimes had the wrong sign.", "The highest power factor is sought among the dopings of 10¹⁷ to 10²¹ per cm³ that give the coefficient the carriers' own sign, and leave the Fermi level within 0.5 eV of the gap.", "Doping only moves the Fermi level in the static crystal's bands, which is crude at 10²¹ per cm³. Phonon drag and polarons are left out, and whether the crystal can be so doped or so heated isn't calculated.", "The remaining notes are on the crystal's structure and ground state.", "The gap in r²SCAN is typically 20 to 30% too narrow, by our tests."], "caution": "Some of these results are doubtful; see the notes after them.", "values": {"net_doping_per_cm3": [1e+18, 1e+19, 1e+20, 1e+21], "seebeck_coefficient_microvolt_per_K": {"300 K": [-650, -452, -258, -75], "600 K": [-708, -510, -312, -110], "900 K": [-732, -534, -335, -131]}, "seebeck_coefficient_with_scattering_by_density_of_states_microvolt_per_K": {"300 K": [-593, -397, -216, -85], "600 K": [-698, -500, -305, -119], "900 K": [-730, -532, -334, -133]}, "seebeck_coefficient_by_axis_microvolt_per_K": {"best conducting": {"300 K": [-652, -454, -259, -76], "600 K": [-710, -511, -312, -110], "900 K": [-732, -533, -334, -129]}, "second": {"300 K": [-621, -423, -227, -42], "600 K": [-678, -480, -282, -114], "900 K": [-735, -537, -344, -188]}, "third": {"300 K": [-634, -436, -243, -68], "600 K": [-707, -509, -312, -101], "900 K": [-754, -555, -354, -146]}}, "conductivity_over_relaxation_time_1e18_per_ohm_m_s": {"300 K": [0.053, 0.53, 5.3, 48], "600 K": [0.048, 0.48, 4.8, 43], "900 K": [0.043, 0.43, 4.3, 39]}, "conductivity_over_relaxation_time_by_axis_1e18_per_ohm_m_s": {"best conducting": {"300 K": [0.15, 1.5, 15, 140], "600 K": [0.14, 1.4, 13, 120], "900 K": [0.12, 1.2, 12, 110]}, "second": {"300 K": [0.0068, 0.067, 0.65, 4.0], "600 K": [0.0047, 0.047, 0.46, 3.5], "900 K": [0.0039, 0.039, 0.38, 3.6]}, "third": {"300 K": [0.0046, 0.045, 0.44, 3.5], "600 K": [0.0038, 0.038, 0.37, 3.2], "900 K": [0.0036, 0.036, 0.35, 3.0]}}, "fermi_level_above_the_conduction_band_bottom_eV": {"300 K": [-0.13, -0.07, 0.0, 0.1], "600 K": [-0.31, -0.19, -0.07, 0.09], "900 K": [-0.51, -0.33, -0.15, 0.07]}, "conductivity_mass_in_electron_masses": {"300 K": [0.53, 0.53, 0.54, 0.59], "600 K": [0.59, 0.59, 0.59, 0.65], "900 K": [0.65, 0.65, 0.66, 0.73]}, "seebeck_mass_in_electron_masses": {"300 K": [3.4, 3.4, 3.4, 2.6], "600 K": [2.6, 2.6, 2.6, 2.0], "900 K": [2.1, 2.1, 2.1, 1.7]}, "highest_power_factor_over_relaxation_time_1e10_W_per_m_K2_s": {"300 K": 44, "600 K": 68, "900 K": 77}, "doping_at_that_power_factor_per_cm3": {"300 K": 3e+20, "600 K": 4e+20, "900 K": 5e+20}, "seebeck_coefficient_at_that_power_factor_microvolt_per_K": {"300 K": -161, "600 K": -182, "900 K": -190}, "gap_of_these_bands_eV": 1.94}, "structure": {"cell": {"a": 3.892, "b": 5.166, "c": 6.981, "alpha": 70.28, "beta": 77.33, "gamma": 87.69}, "sites": [["Sc", "2i", 0.2078, 0.1741, 0.1787], ["Se", "2i", 0.3939, 0.7741, 0.5253], ["S", "2i", 0.2039, 0.7188, 0.0767]], "relaxed_in": "r²SCAN", "starting_structure": "a calculated one from the Alexandria database"}, "ground_state": {"method": "r²SCAN", "program": "dft", "energy_above_hull_meV_per_atom": 67, "magnetic_order": "none"}, "notes_on_the_results": {"notes": ["The bands are r²SCAN's, corrected by a fit to HSE06's own levels at 69 k-points. Near the edges the fit misses a point that is left out of it by about 3 meV, on average.", "The bands have a gap of 1.94 eV, against a gap of 1.32 eV in r²SCAN with spin–orbit coupling.", "Within 0.3 eV of their bottom, the conduction bands have minima at the zone-boundary point k = (0.5, 0.5, 0.5) (one valley) and at a point near k = (−0.08, 0.53, 0.17) (2 valleys, 0.01 eV higher). Here k is in the reciprocal axes of the conventional cell. Valleys with a barrier of under 15 meV between them count as one.", "The values without an axis are for grains of all orientations side by side. In so low a symmetry the axes are the conductivity's principal ones, which are found anew at each doping and temperature. It can conduct under 5% as well along the second and along the third as it does at best, so the coefficient there is of little use."]}, "run_times": {"this_property": ["r²SCAN+SOC single point with band energies, 8 runs (6 atoms, 72 k-points): from 4 s (bands at 26 k-points) to 26 s (bands at 132 k-points) on 16 vCPUs, summing to 1.9 min.", "Gaussian-process model of a hybrid's correction to the bands, 3 runs: 2 s each on 4 vCPUs (Intel Xeon), summing to 6 s.", "HSE06+SOC single point with band energies, 2 runs (6 atoms, 48 k-points, light settings): 48 s (bands at 24 k-points) and 55 s (bands at 19 k-points) on 16 vCPUs.", "BoltzTraP2, band interpolation and Boltzmann transport (6 atoms, 6 bands, 695 irreducible k-points): 13 s on 4 vCPUs (Intel Xeon).", "BoltzTraP2, band interpolation and search for valleys (6 atoms, 6 bands, 695 irreducible k-points): 11 s on 4 vCPUs (Intel Xeon).", "Together these used 59 vCPU-minutes."]}}